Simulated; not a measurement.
{"formula": "Rb2CrAs2", "space_group": "Ibam", "property": "plasma frequency and Fermi velocity", "method": {"name": "r²SCAN+rVV10", "program": "The DFT code and BoltzTraP2 26.3.1", "known_error": "In our tests on 28 metals, its plasma frequencies missed the measured ones by 13% in the median and were mostly too high, most of all in the magnets Fe and FeSn, at 1.7 and 2.6 times the measured."}, "notes": ["BoltzTraP2 interpolated the bands from 2155 irreducible k-points. The sums over the Fermi surface are at 300 K, without spin–orbit coupling. The plasma frequency is Drude's, unscreened. All electrons are taken to have one mean free path λ, which isn't calculated. Correlations that make electrons heavier are left out.", "These are the figures of the magnetic order that is given, and can change much with that order.", "The remaining notes are on the crystal's structure and ground state.", "r²SCAN puts the magnetic metals Cr, Fe and Co too low in energy beside many of their compounds, so one that has been made can seem unstable, most of all where that element is among its competing phases.", "r²SCAN+rVV10 can give a metal moments that are too large, or that the real one lacks, and can choose the wrong order."], "caution": "Some of these results are doubtful; see the notes after them.", "values": {"plasma_frequency_eV": 1.76, "rms_fermi_velocity_1e5_m_per_s": 2.29, "resistivity_times_mean_free_path_1e-16_ohm_m2": 42.5, "lowest_plasma_frequency_eV": 0.73, "highest_plasma_frequency_eV": 2.86, "resistivity_times_mean_free_path_along_best_axis_1e-16_ohm_m2": 19.2, "resistivity_times_mean_free_path_along_worst_axis_1e-16_ohm_m2": 118, "spin_polarisation_of_current_percent": 100}, "structure": {"cell": {"a": 7.346, "b": 13.675, "c": 6.394}, "sites": [["Rb", "8j", 0.1522, 0.3491, 0], ["Cr", "4a", 0, 0, 0.25], ["As", "8j", 0.1722, 0.0938, 0]], "relaxed_in": "r²SCAN+rVV10", "starting_structure": "a guess, made by putting other elements into another crystal's structure, and relaxing or resizing it with learned potentials"}, "ground_state": {"method": "r²SCAN+rVV10", "program": "dft", "energy_above_hull_meV_per_atom": 46, "magnetic_order": "ferromagnetic", "kind_of_order_is_decided_in_this_method": false}, "notes_on_the_results": {"notes": ["The plasma frequency is 2.86 eV along c, 0.81 along b and 0.73 along a, with a root mean square of 1.76.", "The resistivity times λ is 19.2 × 10⁻¹⁶ Ω m² along c, 99.0 along b and 118 along a, with a harmonic mean of 42.5.", "The mean plasma frequency is 1.76 eV for the majority spin and 0.00 eV for the minority spin, which add in squares. In these sums the two spins have 0.73 and 0.00 states per eV and atom. With one relaxation time, the current's spin polarisation is 100%, in favour of the majority spin.", "Its free electrons move almost only along one direction. Such a metal often opens a gap by a Peierls distortion, which needs a larger cell or less symmetry than the relaxation allows.", "The remaining notes are on the crystal's structure and ground state.", "The magnetic order is undecided, since the lowest states are too close to rank with confidence."]}, "run_times": {"this_property": ["r²SCAN+rVV10 single point with band energies, 11 runs (10 atoms, 384 k-points, spin-polarised): from 17 s (bands at 48 k-points) to 3.2 min (bands at 795 k-points) on 16 vCPUs, summing to 9.2 min.", "BoltzTraP2, band interpolation and Boltzmann transport, 5 runs (10 atoms, 5 bands): from 3 s (48 irreducible k-points) to 31 s (2,155 irreducible k-points) on 4 vCPUs (AMD EPYC), summing to 47 s.", "Together these used 2.5 vCPU-hours."]}}